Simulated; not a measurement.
{"formula": "Ta4Nb5W", "space_group": "P4/mmm", "property": "orbital make-up of the electronic states", "method": {"name": "r²SCAN, with Löwdin's projections of the states", "program": "our DFT code", "known_error": "In our tests on 61 crystals, our DFT code and VASP agreed within 0.05 eV on a centre and 1 point on a share nine times in ten, but another choice of orbitals often changes a share by 10 to 60% of itself, and typically moves a centre by 0.1 eV, or by 0.3 for an early metal's d and 0.7 for a metal's p."}, "notes": ["Our DFT code projects the states on free atoms' orbitals, made orthogonal by Löwdin's method, and our own script averages over energy, so counts and shares are approximate.", "A shell's centre is the mean energy of the middle 80% of its filled states, over all its element's atoms, and its marks are the means around their 10% and 90% points. Its count includes its share of the bonds, so a formally empty shell has one too.", "Energies are from the Fermi level, and states are counted down to −17 eV. A shell may have gaps between its marks, so its centre is a mean and needn't be a level. Weight in a distant band can pull a mark far out, and the centre too.", "Densities of states are of both spins, and are converged to about 5%, except beside narrow peaks and in dips. Those at the Fermi level are averaged over about 0.1 eV, so beside a steep edge they take in its tail.", "The rest of the states lies in shells that aren't named, such as most elements' outer s, or in no orbital, as between the atoms. Most metals' empty p shells aren't projected on, so their neighbours' counts and shares take in part of that weight.", "These states are calculated without spin–orbit coupling, which would split Ta 5d and W 5d."], "structure": {"cell": {"a": 3.284, "c": 16.495}, "sites": [["Ta", "2g", 0, 0, 0.101], ["Ta", "2g", 0, 0, 0.3019], ["Nb", "1c", 0.5, 0.5, 0], ["Nb", "2h", 0.5, 0.5, 0.2017], ["Nb", "2h", 0.5, 0.5, 0.4045], ["W", "1b", 0, 0, 0.5]], "relaxed_in": "r²SCAN", "starting_structure": "a calculated one from the Alexandria database"}, "values": {"filled_shells": {"Ta 5d": {"electrons_per_atom": 3.9, "centre_eV": -1.64, "lower_mark_eV": -3.5, "upper_mark_eV": -0.3}, "Nb 4d": {"electrons_per_atom": 4.3, "centre_eV": -1.78, "lower_mark_eV": -3.7, "upper_mark_eV": -0.3}, "W 5d": {"electrons_per_atom": 4.9, "centre_eV": -1.92, "lower_mark_eV": -3.7, "upper_mark_eV": -0.4}}, "states_at_the_fermi_level_per_eV_per_atom": 1.24, "mean_states_per_eV_per_atom_in_ranges_from_the_fermi_level": {"−1.5 to 0 eV": 1.45, "−0.3 to 0 eV": 1.5, "0 to 0.3 eV": 1.04, "0 to 1.5 eV": 0.57}, "shares_at_the_fermi_level_percent": {"Nb 4d": 43, "Ta 5d": 35, "W 5d": 7, "the rest": 15}, "states_at_the_fermi_level_per_eV_per_atom_of_its_element": {"Ta 5d": 1.08, "Nb 4d": 1.08, "W 5d": 0.87}}, "ground_state": {"method": "r²SCAN", "program": "our DFT code", "energy_above_hull_meV_per_atom": 27, "magnetic_order": "none"}, "notes_on_the_results": {"notes": ["Within 1.5 eV of the Fermi level the density of states, per eV and atom and averaged over about 0.1 eV, is highest (1.80) at −0.35 eV. It stays above half of that from −1.93 to +0.28 eV, which reaches beyond those 1.5 eV. Within 1.5 eV of the Fermi level it is lowest (0.29) at +1.25 eV."]}, "run_times": {"this_property": ["Our DFT code, r²SCAN single point with density of states (10 atoms, 363 k-points, 1,600-point k-mesh for the density of states): 17 s on 16 vCPUs (AMD EPYC)."]}}